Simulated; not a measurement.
{"formula": "In6TeO12", "space_group": "R-3", "property": "band gap", "method": {"name": "HSE06, without phonons or spin–orbit coupling, but for the values that name the coupling", "program": "dft", "known_error": "In our tests on 31 oxides and halides of Zn, Cd, Ga, In, Ge, Sn or Sb, HSE06's gap was nearly always narrower than the measured one, by 0.55 eV on average."}, "notes": ["The change that spin–orbit coupling makes to the gap is from HSE06 made self-consistent with it."], "values": {"band_gap_eV": 2.87, "gap_type": "direct", "valence_top_at": "Γ", "conduction_bottom_at": "Γ", "least_direct_gap_eV": 2.87, "band_gap_with_spin_orbit_eV": 2.87, "least_direct_gap_with_spin_orbit_eV": 2.87}, "structure": {"cell": {"a": 9.48, "c": 9.016}, "sites": [["In", "18f", 0.0361, 0.2507, 0.6447], ["Te", "3a", 0, 0, 0], ["O", "18f", 0.0221, 0.2207, 0.3963], ["O", "18f", 0.0272, 0.1839, 0.8842]], "relaxed_in": "r²SCAN", "starting_structure": "a calculated one from the Materials Project"}, "ground_state": {"method": "r²SCAN", "program": "dft", "energy_above_hull_meV_per_atom": 4, "band_gap_eV": 1.92, "band_gap_with_spin_orbit_eV": 1.92, "magnetic_order": "none"}, "run_times": {"this_property": ["HSE06 single point with band energies (19 atoms, 54 k-points, bands at 2 k-points): 75 s on 16 vCPUs (Intel Xeon).", "HSE06 single point (19 atoms, 3×3×3 k-mesh): 20 s on 16 vCPUs (AMD EPYC).", "HSE06+SOC single point (19 atoms, 3×3×3 k-mesh): 2.0 min on 16 vCPUs (Intel Xeon).", "Together these used 57 vCPU-minutes."]}}